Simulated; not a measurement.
{"step": "Al(CH3)Cl* → AlCl* + CH3*", "face": "Cu(111)", "about": "Part of a network of reactions for the thermal atomic layer deposition of Cu on itself. The slab was cut from the crystal at rev-vdW-DF2's lattice (a = 3.608 Å), and is 6.2 Å thick, with its lowest 50% of atoms held. In rev-vdW-DF2's tests of this slab with Cl, CO and an adatom, a finer k-mesh than the energies' moved an energy of adsorption by up to 0.02 eV (1.4%), a wider cell (where the site was the same) by 0.03 eV (2.2%), and more held layers by 0.04 eV (3.0%), where the percentages are of those energies' mean size.", "method": "Plane-wave PAW DFT in our DFT code. rev-vdW-DF2 made the structures and vibrations, from starts that learned potentials proposed, and r²SCAN+rVV10, optB88-vdW and RPBE are single points on those structures. optB88-vdW is close kin to rev-vdW-DF2, so their agreement shows little, and RPBE has no dispersion, so it binds large fragments too weakly. A star marks what is adsorbed. Each fragment is alone in its cell on a clean face, where a film that grows is crowded and rough. Energies are electronic, with no zero-point energy unless they say so. The slab is Cu64, with its lowest 32 atoms held, in a cell of 0.90 nm² by 22.5 Å, with a dipole correction. Its k-mesh is 2×2 shifted for structures and 4×4 shifted for energies, which are extrapolated from a Gaussian smearing of 0.2 eV. Each energy had a search for lower electronic states. rev-vdW-DF2's also tested for a magnet, and the other methods have spin only where it found one. Wavenumbers are with the slab held still, so by the reduced mass the stretch of a bond to one of its atoms is too low, by up to about half where that atom is much the lighter. Reactants and products are each at their lowest found, and apart, from runs that aren't among those timed here. Atoms count as bonded within 1.22 times the sum of their covalent radii plus 0.1 Å, and hollows of different stacking aren't told apart.", "search": "The learned potential PET-MAD began 18 scans and 40 guesses with the bonds half made, and refined the lowest, which it also tried at 24 other places. Another learned potential climbed from 32 copies of the lowest tops. DFT tried 2 of the lowest paths, and a lower one may exist. Moves between sites and conformers are taken to be faster than the step. One calculator jumped between all these structures, which is the likely cause of any warning on its trajectory's energy.", "known_errors": ["Against 15 barriers of small molecules on Ru, Rh, Ir and NiAl, derived from measurements (three are those of functionals that match molecular beams, one of them RPBE), the mean absolute error was 0.41 eV (46% of the mean size) in rev-vdW-DF2, 0.50 (55%) in r²SCAN+rVV10, 0.35 (39%) in optB88-vdW and 0.16 (18%) in RPBE. On average rev-vdW-DF2 put the 7 from the gas 0.56 eV (77%) too low, the 5 splittings on the surface 0.29 eV (31%) too low and the 3 recombinations 0.28 eV (22%) too high. In rev-vdW-DF2, 29 differences between them of over 0.2 eV (0.87 on average) were 58% off, and 86% had the right sign. So rev-vdW-DF2 missed our pass mark (0.2 eV and 25%, with differences under 50% off and 85% right in sign). RPBE met it. Trends between faces are barely tested. No measured case had a halogen, a precursor or a large ligand, or was on Mo or a silicide.", "In all 26 whole reactions that were checked against tabulated enthalpies (of metal halides, carbonyls and RuO₄), all four methods put the way from the gaseous precursor to the film too far uphill, by a mean 1.6 to 1.9 eV a molecule (47% to 57% of the mean size). Their spread doesn't show this error, and how it's shared among the steps is unknown.", "A random 162 steps were searched again on PET-MAD alone, about three times as hard and from another seed. In rev-vdW-DF2 its top was over 0.1 eV lower (about 14% of a typical barrier) in 24, and that much higher in 11. Only 10 of the lower ones were converged saddles that lead to the products, and those were at most 0.5 eV lower.", "As a test of the program alone, VASP made r²SCAN+rVV10 single points on the same structures for 1099 steps of smaller fragments without spin. Its barriers differed from our DFT code's by a mean 0.004 eV (0.6% of their mean size), and by at most 0.03."], "outcome": "The top is a saddle that was converged on DFT's forces, with a negative curvature along its mode. DFT relaxations from its two sides gave the structures before and after it. Those could stop at 0.05 eV/Å, so either may be a shelf and no true minimum.", "top_above_the_reactants_eV": {"rev-vdW-DF2": 0.8, "r²SCAN+rVV10": 0.77, "optB88-vdW": 0.84, "RPBE": 0.87, "range": "0.10 eV, 12% of their mean size (0.07 eV without RPBE)"}, "reaction_energy_eV": {"rev-vdW-DF2": 0.5, "r²SCAN+rVV10": 0.38, "optB88-vdW": 0.59, "RPBE": 0.6, "range": "0.22 eV, 43% of their mean size (0.21 eV without RPBE)", "signs": "agree"}, "rates": {"about": "By transition-state theory, at kT/h over the highest in free energy of the top and the two sides, with no tunnelling, diffusion or count of equivalent paths. Where two fragments meet, a constant is per site, and is to be multiplied by both coverages. The adsorbate's atoms vibrate harmonically on a rigid slab, with imaginary modes and those under 50 cm⁻¹ raised to that, which understates the entropy of what is loosely bound.", "°C": [200, 300, 400], "forward": {"rev-vdW-DF2_zero_point_change_to_the_top_eV": -0.02, "rev-vdW-DF2_prefactor_over_the_top_at_300_°C_per_s": "9.8e+11", "log10_rate_constant_per_s": {"rev-vdW-DF2": [3.7, 5.1, 6.2], "r²SCAN+rVV10": [3.9, 5.3, 6.3], "optB88-vdW": [3.2, 4.7, 5.8], "RPBE": [2.9, 4.5, 5.6], "range": [1.0, 0.8, 0.7], "range_without_RPBE": [0.7, 0.6, 0.5]}}, "backward": {"rev-vdW-DF2_zero_point_change_to_the_top_eV": 0.01, "rev-vdW-DF2_prefactor_over_the_top_at_300_°C_per_s": "5.5e+12", "log10_rate_constant_per_s": {"rev-vdW-DF2": [9.5, 10.1, 10.5], "r²SCAN+rVV10": [8.5, 9.2, 9.8], "optB88-vdW": [10.0, 10.5, 10.8], "RPBE": [9.9, 10.4, 10.7], "range": [1.5, 1.3, 1.0], "range_without_RPBE": [1.5, 1.3, 1.0]}}}, "in_rev-vdW-DF2": {"apart": {"Al(CH3)Cl*": "Al to 3 Cu; Cl to 1 Cu", "AlCl*": "Al to 3 Cu", "CH3*": "C to 3 Cu"}, "along_the_path": {"before": {"eV_against_the_top_on_the_structures_mesh": -0.77, "parting_Al1–C2_Å": 1.96, "bonded": "Al to 3 Cu; Cl to 1 Cu"}, "top": {"eV_against_the_top_on_the_structures_mesh": 0.0, "parting_Al1–C2_Å": 2.78, "bonded": "Al to 3 Cu; C to 1 Cu"}, "after": {"eV_against_the_top_on_the_structures_mesh": -0.28, "parting_Al1–C2_Å": 4.12, "bonded": "Al to 3 Cu; C to 3 Cu"}}, "at_the_top": {"bonds_to_the_slab_Å": {"Al1–Cu(s)": [2.35, 2.37, 2.53], "C2–Cu(s)": [2.06]}, "own_bonds_Å": {"C2–H3": 1.11, "C2–H4": 1.1, "C2–H5": 1.1, "Al1–Cl6": 2.1}, "bader_charge_e": 0.6, "bader_charges_e": {"Al1": 1.69, "C2": -0.33, "H3": -0.0, "H4": 0.01, "H5": 0.02, "Cl6": -0.8}, "work_function_eV": {"clean": 5.02, "with_it": 5.11}, "d_band_centre_of_the_bonded_atoms_when_clean_eV": -2.44, "largest_move_of_a_slab_atom_Å": 0.3, "wavenumbers_cm-1": "130i 42 51 77 117 154 169 187 364 552 582 622 1148 1378 1387 2866 2958 3021", "structure_Å": "Al1 0.00 0.00 1.86; C2 2.57 -1.02 2.18; H3 3.65 -1.27 2.15; H4 2.51 -0.07 2.75; H5 2.08 -1.82 2.75; Cl6 -0.26 0.06 3.95; Cu(s) 1.74 -0.96 0.29; Cu(s) 0.43 1.32 -0.06; Cu(s) -0.90 -1.01 -0.07"}}, "run_times": ["a search for a fragment's poses with the learned potential PET-MAD (70 atoms): 389 s on 16 vCPUs (Intel Xeon).", "a search for a step's saddles with the learned potential PET-MAD (70 atoms): 1,757 s on 16 vCPUs (Intel Xeon).", "rev-vdW-DF2 search for a saddle and its ends in our DFT code, with the learned potential PET-MAD choosing the steps (70 atoms): 908 s on 16 vCPUs (Intel Xeon).", "rev-vdW-DF2 relaxation of a slab in our DFT code (64 atoms): 33 s on 16 vCPUs (AMD EPYC).", "rev-vdW-DF2 single point on a slab in our DFT code, with a search for lower electronic states, 3 runs (64 to 70 atoms): 61 to 414 s each on 16 vCPUs (AMD EPYC, Intel Xeon).", "r²SCAN+rVV10 single point on a slab in our DFT code, with a search for lower electronic states, 2 runs (64 to 70 atoms): 156 to 603 s each on 16 vCPUs (AMD EPYC, Intel Xeon).", "optB88-vdW single point on a slab in our DFT code, with a search for lower electronic states, 2 runs (64 to 70 atoms): 51 to 66 s each on 16 vCPUs (AMD EPYC).", "RPBE single point on a slab in our DFT code, with a search for lower electronic states, 2 runs (64 to 70 atoms): 42 to 83 s each on 16 vCPUs (AMD EPYC, Intel Xeon).", "searches for saddles and their ends with a learned potential, and not DFT (70 atoms): 16 s on one shared H100.", "rev-vdW-DF2 force constants of an adsorbate by finite differences in our DFT code (70 atoms): 968 s on 16 vCPUs (Intel Xeon)."]}